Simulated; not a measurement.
{"formula": "SnNbF6", "space_group": "C2/m", "property": "a calculation that gave no result", "of": {"calculation": "magnetocrystalline anisotropy", "settings": {"functional": "r2SCAN", "self-consistent": false}}, "method": {"name": "magnetocrystalline anisotropy, for the crystal as relaxed in r²SCAN", "program": "dft"}, "notes": ["The remaining notes are on the crystal's structure and ground state.", "r²SCAN can choose the wrong magnetic order, or give one to a crystal that really has none."], "caution": "The crystal's structure or ground state is in some doubt; see the notes after the results.", "structure": {"cell": {"a": 9.498, "b": 6.351, "c": 5.717, "beta": 120}, "sites": [["Sn", "2a", 0, 0, 0], ["Nb", "2d", 0, 0.5, 0.5], ["F", "4i", 0.2653, 0, 0.3929], ["F", "8j", 0.0587, 0.2723, 0.7701]], "relaxed_in": "r²SCAN", "starting_structure": "a calculated one from the Alexandria database"}, "ground_state": {"method": "r²SCAN", "program": "dft", "energy_above_hull_meV_per_atom": 100, "magnetic_order": "ferromagnetic", "kind_of_order_is_decided_in_this_method": false}, "notes_on_the_results": {"notes": ["The anisotropy is not settled, since second variation couldn't be solved, and self-consistent runs alone aren't made for an order of so low a symmetry. The finest k-mesh has 105 points, with a smearing of 0.05 eV.", "The remaining notes are on the crystal's structure and ground state.", "The magnetic order is undecided, since the lowest states are too close to rank with confidence.", "The gap depends on the order: in r²SCAN and on the same k-points, another state, with opposed spins and no net moment, has a gap that is 0.16 eV wider.", "Without a U, the gap in r²SCAN of a compound with moments on an open d shell can be several times too narrow."]}, "run_times": {"this_calculation": ["r²SCAN single point with force-theorem magnetic anisotropy, stopped by an error (8 atoms, 105 k-points, spin-polarised): 16 s on 16 vCPUs (Intel Xeon).", "r²SCAN single point (8 atoms, 105 k-points, spin-polarised): 25 s on 4 vCPUs (Intel Xeon).", "pymatgen, Ewald sums of magnetic dipoles: 1 s on 4 vCPUs (AMD EPYC).", "Together these used 6.0 vCPU-minutes."]}}